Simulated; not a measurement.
{"formula": "SrSc2O4", "space_group": "Pnma", "property": "point defect", "of": {"defect": "F on O's site", "site": ["O", "4c", 0.3835, 0.25, 0.5205]}, "method": {"name": "r²SCAN supercell at one k-point, searched from several starting structures in PBEsol, corrected for its size, and set against HSE06's band edges", "program": "VASP 6.6.1, with our DFT code for the band edges and the permittivity, and pydefect 0.10.1 for the correction"}, "notes": ["The remaining notes are on the crystal's structure and ground state.", "The gap in r²SCAN is typically 20 to 30% too narrow, by our tests."], "caution": "Some of these results are doubtful; see the notes after them.", "values": {"host_band_gap_eV": 5.15, "stable_charges": [1, 0], "further_charges_may_be_stable": true, "transition_levels": [{"charges": "+1/0", "above_valence_band_eV": 5.04, "below_conduction_band_eV": 0.11}], "formation_energy_with_fermi_level_at_valence_band_top_eV": {"+1": -3.74, "0": 1.3}, "formation_energy_with_fermi_level_in_mid_gap_eV": -1.17, "growth_for_these_energies": {"favours_the_defect": "most", "chemical_potentials_from_elements_at_0_K_eV": {"F": -6.36, "O": -6.24}, "in_equilibrium_with": ["elemental Sr", "solid Sc₂O₃ from the Materials Project", "solid SrF₂ from the Materials Project"]}, "unpaired_electrons": {"+1": 0, "0": 1}}, "structure": {"cell": {"a": 9.696, "b": 3.186, "c": 11.295}, "sites": [["Sr", "4c", 0.2447, 0.25, 0.1537], ["Sc", "4c", 0.0697, 0.25, 0.39], ["Sc", "4c", 0.0787, 0.25, 0.8939], ["O", "4c", 0.0745, 0.25, 0.5737], ["O", "4c", 0.2925, 0.25, 0.8403], ["O", "4c", 0.3835, 0.25, 0.5205], ["O", "4c", 0.4782, 0.25, 0.2834]], "relaxed_in": "r²SCAN", "starting_structure": "a calculated one from the Alexandria database"}, "ground_state": {"method": "r²SCAN", "program": "our DFT code", "energy_above_hull_meV_per_atom": 0, "magnetic_order": "none"}, "notes_on_the_results": {"notes": ["Charges from +1 to −1 were calculated, in a supercell of 84 atoms whose images lie 9.6 Å apart. There, at one mean-value k-point, away from Γ, VASP relaxed twelve defect structures with PBEsol, and then, with r²SCAN, the best at each charge that the defect held. A relaxation stops, often at its first step in the second functional, once it is predicted to gain under 4 meV more in the first or 8 meV in the second, and that gain is counted. One that runs out of steps may have up to 50 meV left. The size correction (after Kumagai and Oba) uses a static permittivity of 16 to 21 by axis. Of three sites it is on the one that is lowest at a charge of +1, by 0.08 and 0.25 eV in PBEsol. Its other charges were started only there, and on another site its levels may differ. Of the four sites that O has, only three were calculated.", "Aligned by the mean electrostatic potential, HSE06's valence-band top lies 0.71 eV below r²SCAN's, and its conduction-band bottom 0.43 eV above r²SCAN's, whose gap is 4.01 eV with the supercell's settings. Unless it is said below, a deep level stays put while those edges move, so its depth changes by that edge's shift.", "At the level (+1/0) the electron is localised on and around one Sc (one with 1 F and 5 O neighbours), though it is at the point of spreading. Its energy is taken from the orbital that it fills, in the distorted cell with that orbital empty, since r²SCAN would spread it out, and moves with the conduction-band bottom from r²SCAN to HSE06. It isn't known whether the defect can turn negative, since no starting structure put a second electron into the first one's distortion.", "At a charge of +1, it has 3 Sc at 2.30 to 2.33 Å and 2 Sr at 2.52 Å, where O had 3 Sc at 2.13 to 2.17 Å and 2 Sr at 2.52 Å. At a charge of 0 the defect has the localised electron. 44% of its orbital is on one Sc, with 18% on another Sc nearby. The first Sc's 5 bonds to O, of 2.00 to 2.16 Å, lengthen by between 0.01 and 0.12 Å, and its bond to F, of 2.33 Å, hardly changes.", "At a charge of −1 the extra electrons spread widely from each of the search's usual starting structures that settled in PBEsol, whose conduction band lies too low. So four distorted starting structures were relaxed again at a k-point where that band lies 0.66 eV higher. None gave a settled structure with those electrons localised in the gap. A DX centre isn't ruled out.", "These further numbers aren't settled. The distortion that traps the electron costs 0.73 eV, so that its light would peak at 4.31 eV.", "F₂ and O₂ are taken as no richer than at 1000 K and 1 bar, and all else is at 0 K. With the Fermi level less than 3.74 eV above the valence-band top its energy is below zero, so it would form until it had pushed the Fermi level back.", "Only the nearest neighbours are listed, so longer bonds may be left out. HSE06 often makes so wide a gap too narrow, by a few tenths of an eV or, in the widest, by over 2 eV, so levels may lie further from one edge or both than is given, and one just inside the true gap may be missed. The edges' error also passes into the formation energies of charged states, and of those with a shallow or localised carrier.", "The remaining notes are on the crystal's structure and ground state.", "Only estimates put some other structures of this formula higher, so one may still be lower. They rest partly on a stored DFT result in ABINIT's r²SCAN, shifted by a fit to the scale of our DFT code's r²SCAN, and partly on a structure that a learned potential relaxed, and DFT didn't."], "on_the_method": {"known_error": "Twenty donors' levels were 0.15 eV from measured ones on average, but the seven deeper than 0.1 eV were 0.4 off and the worst 1.4; formation energies were 0.5 eV off for Schottky and Frenkel pairs, nearly all in halides, and a like calculation of neutral oxygen vacancies was 0.8 eV off."}}, "run_times": {"this_property": ["Our DFT code, r²SCAN single point (28 atoms, 24 k-points): 12 s on 4 vCPUs (AMD EPYC).", "Our DFT code, HSE06 single point with band energies (28 atoms, 24 k-points, bands at 1 k-point): 1.9 min on 16 vCPUs (AMD EPYC).", "Our DFT code, r²SCAN single point with band energies (28 atoms, 81 k-points, bands at 4 k-points): 7 s on 16 vCPUs (AMD EPYC).", "Our DFT code, r²SCAN DFPT Γ-point phonons, permittivity and Born charges with their ground state (28 atoms, 24 k-points, further k-points of its own for the field's response): 60 s on 16 vCPUs (AMD EPYC).", "pydefect, finite-size charge corrections, 17 runs: 2 to 5 s each on 4 vCPUs (AMD EPYC), summing to 53 s.", "Its runs, timed or not, include those on the perfect crystal, and any on an element, but not those behind its hull of competing phases."]}}